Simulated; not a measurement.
{"formula": "La5Mg2Ru3", "space_group": "I2_13", "property": "electric field gradients and quadrupole couplings", "method": {"name": "r²SCAN", "program": "dft", "known_error": "In our tests on 74 crystals, 83 quadrupole couplings of various elements lay typically 10% from the measured ones, and within 25% four times in five, though small ones can be far off."}, "notes": ["The gradients are for atoms at rest. Vzz is the tensor's principal value of largest size. A coupling is the size of eQVzz/h, for the isotope's tabulated quadrupole moment Q (Stone, IAEA, INDC(NDS)-0833, 2021). A site's number counts its element's sites in the structure's order."], "caution": "Some of these results are doubtful; see the notes after them.", "structure": {"cell": {"a": 10.067}, "sites": [["La", "8a", 0.1042, 0.1042, 0.1042], ["La", "12b", 0.4306, 0, 0.25], ["Mg", "8a", 0.2962, 0.2962, 0.2962], ["Ru", "12b", 0.8828, 0, 0.25]], "relaxed_in": "r²SCAN", "starting_structure": "a guess, made by putting other elements into another crystal's structure, and relaxing or resizing it with learned potentials"}, "values": {"sites": {"La1": {"Vzz_1e21_V_per_m2": -4.08, "asymmetry": 0.0, "Vzz_axis": "along ⟨111⟩", "isotope": "139La", "quadrupole_coupling_size_MHz": 20.3, "highest_NQR_line_MHz": 4.35}, "La2": {"Vzz_1e21_V_per_m2": -7.23, "asymmetry": 0.72, "Vzz_axis": "at 53° to its shortest bond (to Ru)", "isotope": "139La", "quadrupole_coupling_size_MHz": 36.0, "highest_NQR_line_MHz": 7.29}, "Mg": {"Vzz_1e21_V_per_m2": 2.05, "asymmetry": 0.0, "isotope": "25Mg", "quadrupole_coupling_size_MHz": 9.87, "highest_NQR_line_MHz": 2.96}, "Ru": {"Vzz_1e21_V_per_m2": -14.1, "asymmetry": 0.51, "isotope": "101Ru", "quadrupole_coupling_size_MHz": 157, "highest_NQR_line_MHz": 45.1}}}, "ground_state": {"method": "r²SCAN", "program": "dft", "energy_above_hull_meV_per_atom": 0, "magnetic_order": "none"}, "notes_on_the_results": {"notes": ["At Mg and Ru, a coarser mesh of k-points may change the gradient by up to a quarter, or by 0.04 × 10²¹ V/m² where it is small."]}, "run_times": {"this_property": ["r²SCAN single point with electric field gradients, 2 runs (20 atoms): 25 s (6×6×6 k-mesh) and 42 s (8×8×8 k-mesh) on 16 vCPUs (Intel Xeon)."]}}